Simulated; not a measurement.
{"formula": "AgPH2Se2", "space_group": "C2/m", "property": "band gap", "method": {"name": "HSE06, without phonons or spin–orbit coupling, but for the values that name the coupling", "program": "dft", "known_error": "In our tests on 80 compounds of Cu or Ag, HSE06 missed the measured gap by 0.35 eV on average, and was usually too narrow."}, "notes": ["HSE06's band edges were sought on its k-mesh, at points where the ground state's bands lie at or near their edges, and where its own levels pointed to a narrower gap. So a place that symmetry doesn't fix is usually taken from those bands, and is only rough.", "Coordinates of k are in the reciprocal axes of the conventional cell."], "structure": {"cell": {"a": 10.591, "b": 7.103, "c": 6.458, "beta": 113.51}, "sites": [["Ag", "4g", 0, 0.2349, 0], ["P", "4i", 0.202, 0, 0.7143], ["H", "8j", 0.1248, 0.1564, 0.5941], ["Se", "4i", 0.2105, 0, 0.0579], ["Se", "4i", 0.3959, 0, 0.6701]], "relaxed_in": "r²SCAN+rVV10", "starting_structure": "a calculated one, made by putting other elements into a structure from the Materials Project or the Crystallography Open Database and relaxing it with the learned potential PET-OMat"}, "values": {"band_gap_eV": 2.13, "gap_type": "indirect, but nearly direct", "valence_top_at": "near k = (0.84, 0, −0.51)", "conduction_bottom_at": "near k = (1.05, 0, −0.39)", "least_direct_gap_eV": 2.16, "least_direct_gap_at": "near k = (1.03, 0, −0.42)", "band_gap_with_spin_orbit_eV": 2.13}, "ground_state": {"method": "r²SCAN+rVV10", "program": "dft", "energy_above_hull_meV_per_atom": 0, "band_gap_eV": 1.51, "magnetic_order": "none"}, "notes_on_the_results": {"notes": ["At their nearest, the two edges' k-points lie 0.10 Å⁻¹ apart.", "Spin–orbit coupling doesn't change the gap in r²SCAN on this structure, and so is taken not to change HSE06's."]}, "run_times": {"this_property": ["HSE06 single point with band energies (12 atoms, 48 k-points, bands at 9 k-points): 16 s on 16 vCPUs (AMD EPYC).", "r²SCAN single point, 2 runs (12 atoms): 8 s (48 k-points) and 15 s (180 k-points) on 4 vCPUs.", "r²SCAN single point with band energies (12 atoms, 48 k-points, bands at 98 k-points): 8 s on 16 vCPUs (AMD EPYC).", "r²SCAN single point with band energies, 2 runs (12 atoms, 48 k-points): 10 s (bands at 28 k-points) and 15 s (bands at 60 k-points) on 4 vCPUs.", "r²SCAN+SOC single point with band energies (12 atoms, 48 k-points, with a search for the band edges over many further k-points): 13 s on 16 vCPUs (AMD EPYC).", "Together these used 13 vCPU-minutes.", "Of these, the runs added for a study of the band edges with spin–orbit coupling (methods run: r²SCAN, r²SCAN+SOC) used 8.8 vCPU-minutes.", "A calculation may also rest on runs that weren't added for it."]}}